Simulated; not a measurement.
{"formula": "(H3O)2HfF6", "space_group": "P-3m1", "property": "refractive index and optical absorption", "method": {"name": "r²SCAN+rVV10 by independent particles, moved to HSE06's gap, without excitons, local fields, phonons or spin–orbit coupling", "program": "dft", "known_error": "In our tests on three crystals of molecules or rare-gas atoms the refractive index was 6 to 9% too high, partly because their relaxed cells are denser than the measured ones."}, "notes": ["The onsets rest on HSE06's gap, which is too narrow in such crystals, and leave out excitons, which lower a real edge and so take back much of that error, or reverse it. In our two tests, that gap lay 0.3 and 0.4 eV above the measured edge of absorption.", "The remaining notes are on the crystal's structure and ground state.", "In a crystal of molecules, the gap in r²SCAN+rVV10 was typically 35 to 45% narrower than by G₀W₀ in our tests."], "caution": "The crystal's structure or ground state is in some doubt; see the notes after the results.", "values": {"refractive_index_at_long_wavelengths": 1.37, "electronic_permittivity": 1.87, "refractive_index_at_589_nm": 1.37, "refractive_index_at_589_nm_by_polarisation": {"across c": 1.38, "along c": 1.36}, "birefringence_at_long_wavelengths": 0.027, "birefringence_at_589_nm": 0.028, "abbe_number": 94, "onset_of_direct_absorption_at_1_per_μm_eV": 9.78, "onset_above_band_gap_eV": 0.36, "onset_of_direct_absorption_at_10_per_μm_eV": 10.23, "direct_absorption_at_589_nm_per_μm": 0, "efficiency_of_an_ideal_solar_cell_0.5_μm_thick_by_direct_absorption_percent": 0.0}, "structure": {"cell": {"a": 6.693, "c": 4.781}, "sites": [["Hf", "1a", 0, 0, 0], ["O", "2d", "1/3", "2/3", 0.4595], ["H", "6i", 0.2522, 0.7478, 0.3798], ["F", "6i", 0.1411, 0.8589, 0.2396]], "relaxed_in": "r²SCAN+rVV10", "starting_structure": "a calculated one, made by putting other elements into a structure from the Materials Project or the Crystallography Open Database and relaxing it with the learned potential PET-OMat"}, "ground_state": {"method": "r²SCAN+rVV10", "program": "dft", "energy_above_hull_meV_per_atom": 55, "magnetic_order": "none"}, "notes_on_the_results": {"notes": ["Every transition is moved up by 1.44 eV, which makes the least direct gap 9.47 eV, as in HSE06. The band gap in HSE06 is 9.42 eV, and without phonons nothing is absorbed between the two.", "The transition across r²SCAN+rVV10's least direct gap, at Γ, is forbidden or nearly so: its Kane energy 2|p|²/m is under 0.01 eV. The first transition at that point whose mean Kane energy is 1 eV or more lies 0.45 eV higher.", "Direct absorption that is under 1 per μm, but can still matter in a thick piece, begins at the least direct gap of 9.47 eV.", "Some polarisation reaches 1 per μm at 9.64 eV, and at 9.92 eV all of them do, a spread of 0.28 eV. By axis, it is first reached at 9.92 eV across c and 9.64 eV along c.", "Up to 16 eV, the mean ε₂, smoothed by 0.1 eV, has peaks of 3.8 at 10.8 eV and 2.3 at 14.9 eV.", "The remaining notes are on the crystal's structure and ground state.", "The crystal's relaxation moved far from the starting structure.", "The crystal lies 55 meV per atom above another structure of this formula, one built by analogy with a form of ZrO₂H₆F₆, in space group C2/c."]}, "run_times": {"this_property": ["HSE06 single point with band energies (15 atoms, 36 k-points, bands at 3 k-points): 9 s on 16 vCPUs (AMD EPYC 9R45).", "r²SCAN+rVV10 single point with independent-particle optics (15 atoms, 150 k-points, 99 bands, k·p interpolation between the k-points): 38 s on 4 vCPUs (Intel Xeon).", "r²SCAN+rVV10 single point with independent-particle optics (15 atoms, 150 k-points, 1 k-point for the optics, 40 empty bands): 26 s on 4 vCPUs (Intel Xeon).", "Together these used 6.7 vCPU-minutes."]}}